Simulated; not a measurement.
{"fragment": "HCO", "formula": "CHO", "covered_by": "PhEt*, 3 in the cell, or 1.8 a nm²", "abbreviations": {"PhEt": "ethylbenzene, C8H10"}, "face": "Ru(10-15)", "about": "Part of a network of reactions for the thermal atomic layer deposition of Ru on itself. The slab was cut from the crystal at rev-vdW-DF2's lattice (a = 2.711, c = 4.276 Å), and is 7.2 Å thick, with its lowest 50% of atoms held. It has narrow (0001) terraces, between steps of both close-packed sorts. In rev-vdW-DF2's tests of this slab with Cl, CO and an adatom, a finer k-mesh than the energies' moved an energy of adsorption by up to 0.01 eV (0.6%), a wider cell (where the site was the same) by 0.01 eV (0.6%), and more held layers by 0.13 eV (7.0%), where the percentages are of those energies' mean size.", "method": "Plane-wave PAW DFT in our DFT code. rev-vdW-DF2 made the structures and vibrations, from starts that learned potentials proposed, and r²SCAN+rVV10, optB88-vdW and RPBE are single points on those structures. optB88-vdW is close kin to rev-vdW-DF2, so their agreement shows little. RPBE has no dispersion, so it binds large fragments too weakly, to the slab and to each other. A star marks what is adsorbed. Energies are electronic, with no zero-point energy unless they say so. PET-MAD ran with D3 dispersion. The slab is Ru100, with its lowest 50 atoms held, in a cell of 1.69 nm² by 25 Å, with a dipole correction. Its k-mesh is 2×2 shifted for structures and 2×2 shifted for energies, which are extrapolated from a Gaussian smearing of 0.2 eV. Each energy had a search for lower electronic states. rev-vdW-DF2's also tested for a magnet, and the other methods have spin only where it found one. In a bond or a structure the slab's atoms are marked (s) and the layer's (l), and z is from the slab's highest atom under the layer alone. Atoms count as bonded within 1.22 times the sum of their covalent radii plus 0.1 Å, and hollows of different stacking aren't told apart. Wavenumbers are with the slab held still, so by the reduced mass the stretch of a bond to one of its atoms is too low, by up to about half where that atom is much the lighter. The layer is held still too, so the stretch of a heavy atom's bond to one of its light atoms can be several times too low. The layer's copies are spectators, and whatever the equation names is added to them. Every structure has that same count, which stay whole on the slab but are arranged anew, and its energy is taken against the layer alone, as its own search arranged it, which needn't be the lowest way. What is added can squeeze the spectators into the rest of a small cell, which can cost more than on a wide face at this coverage. Only a metal atom that is added, bare or in a complex, may bond to spectators, and not if one of its ligands is their like. Any other bond to one counts as another species, and so as another step. Whether such a layer would form, or last at a process's temperature, isn't tested here.", "the_layer_alone_in_rev-vdW-DF2": {"copies_by_their_bonds": {"C to 1 Ru (×6)": 2, "C to 1 Ru (×5)": 1}}, "known_errors": ["Against 9 binding energies of H, O and small molecules on Ru, Rh and Ir, derived from measurements, the mean absolute error was 0.33 eV (29% of the mean size) in rev-vdW-DF2, 0.49 (43%) in r²SCAN+rVV10, 0.33 (29%) in optB88-vdW and 0.29 (25%) in RPBE. In rev-vdW-DF2, all of them were too strong. RPBE's error is mostly that of NH₃ and two alkanes, which it binds too weakly or not at all. In rev-vdW-DF2, 7 differences between them of over 0.2 eV (0.61 on average) were 25% off, and 100% had the right sign. So rev-vdW-DF2 missed our pass mark (0.2 eV and 25%, with differences under 50% off and 85% right in sign). Trends between faces are barely tested. No measured case had a halogen, a precursor or a large ligand, or was on Mo or a compound.", "That check is of clean faces. Among spectators only two values were checked, water's binding among O on Ru and CO's barrier to burning among O on Rh (with 0.44 of a layer, against the measured 0.5), and the mean absolute error was 0.18 eV (20% of the mean size) in rev-vdW-DF2, 0.33 (37%) in r²SCAN+rVV10, 0.18 (21%) in optB88-vdW and 0.27 (30%) in RPBE. These are too few for a pass.", "A lower arrangement may exist. A fragment that is no step's reactant has seldom had such a start.", "Of 161 random states and tops on covered faces, a search twice as long from another seed found one lower by over 0.1 eV for 29 (18%), by 1.12 eV at most, and only a higher one for 25. It found one for 1 of the 2 that had none.", "In 14 random cases with no spin in the narrower cells, VASP's r²SCAN+rVV10 gave the saddles' heights over their two ends within 0.008 eV of this program's on average (1.0% of their mean size), and 0.04 eV at worst."], "search": "The learned potential PET-MAD relaxed 66 starts, and then 32 changes to the lowest. Some were set aside, as it bonded to a spectator (14 starts); it broke up (3 starts). Another learned potential relaxed the lowest again. DFT relaxed 4 of the proposed structures.", "reaction": "CH4(g) + H2O(g) → HCO* + 2.5 H2(g)", "its_energy_eV": {"covered": {"rev-vdW-DF2": 0.83, "r²SCAN+rVV10": 0.94, "optB88-vdW": 0.76, "RPBE": 1.42, "range": "0.66 eV, 67% of their mean size (0.18 eV without RPBE)", "signs": "agree"}, "clean": {"rev-vdW-DF2": 0.64, "r²SCAN+rVV10": 0.65, "optB88-vdW": 0.71, "RPBE": 1.53}}, "rise_from_the_clean_face_eV": {"rev-vdW-DF2": 0.19, "r²SCAN+rVV10": 0.29, "optB88-vdW": 0.05, "RPBE": -0.11, "range": "0.40 eV, 250% of their mean size (0.24 eV without RPBE)", "signs": "differ, but only by RPBE's"}, "in_rev-vdW-DF2": {"bonded": "C to 2 Ru; O to 1 Ru", "bonded_on_the_clean_face": "C to 3 Ru; H to 1 Ru; O to 2 Ru", "bonds_to_the_slab_Å": {"C1–Ru(s)": [1.94, 2.53], "O3–Ru(s)": [2.09]}, "own_bonds_Å": {"C1–H2": 1.12, "C1–O3": 1.29}, "bader_charge_e": -0.56, "bader_charges_e": {"C1": 0.48, "H2": 0.03, "O3": -1.08}, "work_function_eV": {"the_layer_alone": 3.6, "with_it": 3.67}, "wavenumbers_cm-1": "95 114 241 344 472 638 1171 1272 2755", "to_the_nearest_spectators_Å": ["O3–H(l) 2.44", "C1–H(l) 2.88", "H2–H(l) 3.76"], "structure_Å": "C1 0.00 0.00 1.73; H2 -0.57 0.39 2.61; O3 0.75 -1.02 1.96; Ru(s) -0.42 0.82 0.02; Ru(s) 0.83 -1.59 -0.05; H(l) 2.80 -2.33 2.16; H(l) -1.91 -2.15 1.83; H(l) -4.17 -0.40 1.84"}, "notes": ["Some of the clean face's values are from a cell of another width."], "run_times": ["a search for a fragment's layers with the learned potential PET-MAD (190 atoms): 4,506 s on 16 vCPUs (AMD EPYC).", "anneals by molecular dynamics, and relaxations with a learned potential, and not DFT (154 atoms): 36 s on one shared H100.", "relaxations with a learned potential, and not DFT, 2 runs (154 to 157 atoms): 2 to 3 s each on one shared H100.", "rev-vdW-DF2 relaxation of a slab in our DFT code, 8 runs (154 to 157 atoms): 380 to 1,530 s each on 16 vCPUs (AMD EPYC, Intel Xeon).", "rev-vdW-DF2 single point on a slab in our DFT code, with a search for lower electronic states, 5 runs (154 to 157 atoms): 62 to 1,015 s each on 16 vCPUs (AMD EPYC, Intel Xeon).", "a search for a fragment's poses with the learned potential PET-MAD (103 atoms): 202 s on 16 vCPUs (AMD EPYC).", "a search for a fragment's poses among spectators with the learned potential PET-MAD (157 atoms): 998 s on 16 vCPUs (AMD EPYC).", "r²SCAN+rVV10 single point on a slab in our DFT code, with a search for lower electronic states, 2 runs (154 to 157 atoms): 461 to 543 s each on 16 vCPUs (AMD EPYC).", "optB88-vdW single point on a slab in our DFT code, with a search for lower electronic states, 2 runs (154 to 157 atoms): 98 to 121 s each on 16 vCPUs (AMD EPYC).", "RPBE single point on a slab in our DFT code, with a search for lower electronic states, 2 runs (154 to 157 atoms): 102 to 196 s each on 16 vCPUs (AMD EPYC, Intel Xeon).", "rev-vdW-DF2 force constants of an adsorbate by finite differences in our DFT code (157 atoms): 645 s on 16 vCPUs (AMD EPYC)."]}